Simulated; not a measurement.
{"formula": "Cu2InAlTe4", "space_group": "I-42m", "property": "Pockels effect", "method": {"name": "r²SCAN perturbation theory for χ⁽²⁾, the Raman tensors and the Born charges, and r²SCAN+rVV10 finite displacements for the vibrations at Γ, in a clamped cell at 0 K and at low optical frequency", "program": "The DFT code, with our own scripts for combining those by Veithen, Gonze and Ghosez's formula", "known_error": "The error of these figures isn't known, since our tests against measurement counted no such run."}, "notes": ["Copper's filled 3d levels lie too high in r²SCAN, which often makes the gap far too narrow, so the electrons' response may be several times too large.", "The values leave out spin–orbit coupling.", "The remaining notes are on the crystal's structure and ground state.", "r²SCAN+rVV10 puts Cu's and Ag's filled d levels too high, so such a compound's gap is typically 0.6 to 1.1 eV too narrow, and can close.", "With spin–orbit coupling a gap in r²SCAN+rVV10 is usually too narrow, so it needn't be nearer the real one than the gap without."], "caution": "Some of these results are doubtful; see the notes after them.", "values": {"largest_r_pm_per_V": null, "largest_n3r_pm_per_V": null, "largest_n3r_over_the_permittivity_along_the_field_pm_per_V": null}, "structure": {"cell": {"a": 6.1, "c": 12.197}, "sites": [["Cu", "4d", 0, 0.5, 0.25], ["In", "2a", 0, 0, 0], ["Al", "2b", 0, 0, 0.5], ["Te", "8i", 0.2372, 0.2372, 0.3638]], "relaxed_in": "r²SCAN+rVV10", "starting_structure": "a calculated one from the Alexandria database"}, "ground_state": {"method": "r²SCAN+rVV10", "program": "dft", "energy_above_hull_meV_per_atom": 3, "magnetic_order": "none"}, "notes_on_the_results": {"notes": ["This run failed a check, so its figures are only in these notes, as calculated, and aren't given as values. In r²SCAN+rVV10 the least direct gap is only 0.66 eV, under our limit of 0.7 eV, below which a response of third order depends strongly on the gap, and may not be converged.", "The electrons' response keeps r²SCAN's own gap, which is about 0.7 eV on its k-mesh, though a mesh can miss the band edges. The cell is clamped, as above its acoustic resonances, so the part that a piezoelectric strain adds is left out.", "r in pm/V, with its electrons' and its ions' parts in brackets, and x, y and z along a, b and c: r₄₁ = +5.68 (+5.38, +0.30), r₆₃ = +5.37 (+5.61, −0.24), and symmetry gives the rest.", "The largest coefficient for any polarisation of the light and direction of the field is 6.44 pm/V, for light polarised at θ = 53° from z and φ = 45° from x, and a field at θ = 58° from z and φ = 45° from x. The clamped permittivity along that field is 11.9.", "Of that coefficient, taken as positive, the electrons give +6.28 pm/V and the ions +0.16. The ions' largest parts come from the vibrations at 50 cm⁻¹ (+0.48 pm/V, with its kinetic energy 52% on Te, 25% on In and 21% on Cu), 289 cm⁻¹ (−0.32 pm/V, with 87% on Al and 12% on Te) and 172 cm⁻¹ (+0.28 pm/V, with 57% on Cu and 41% on Te).", "The electrons' refractive index n at low frequency is 3.126 for light polarised across c and 3.193 along it. A field E changes the refractive index n by −n³rE/2.", "The product n³r reaches 202 pm/V, for about the same light and field as r.", "The ratio of n³r to the clamped permittivity along the field reaches 16.9 pm/V, for about the same light and field as r."]}, "run_times": {"this_property": ["r²SCAN DFPT Raman tensors and χ⁽²⁾ with their ground state (8 atoms, 4×4×4 k-mesh, 7×7×7 k-mesh for the density and further k-points of its own for the field's response): 11 min on 16 vCPUs (AMD EPYC).", "r²SCAN+rVV10 finite-difference Γ-point phonons with their ground state (8 atoms, 200 k-points): 1.9 min on 16 vCPUs (AMD EPYC).", "r²SCAN DFPT permittivity and Born charges with their ground state (8 atoms, 200 k-points, further k-points of its own for the field's response): 61 s on 16 vCPUs (AMD EPYC).", "Together these used 3.6 vCPU-hours."]}}